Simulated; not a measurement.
{"formula": "La6CoI10", "space_group": "P-1", "property": "Bader charges", "method": {"name": "r²SCAN+rVV10, with Bader's analysis of the density", "program": "our DFT code", "known_error": "In our tests on over 100 crystals, our DFT code's and VASP's mean charges of an element differed by 0.01 e in the median, and by about 0.3 e at most, in perchlorates, where our DFT code's match a calculation with all the electrons."}, "notes": ["Sites are numbered by element in the order of the structure's list, and are given only where an element's atoms differ by 0.05 e or more.", "A Bader charge is not an oxidation state: in a salt it's usually smaller, and in an alloy it also counts how the atoms share the space.", "Our own script averages the atoms' charges, and gives any maximum of the density on a bond between two like atoms of a non-metal or metalloid to those atoms.", "The values leave out spin–orbit coupling.", "The remaining notes are on the crystal's structure and ground state.", "The ground state leaves out spin–orbit coupling, which may narrow or close its gap.", "Without a U, the gap in r²SCAN+rVV10 of a compound with moments on an open d shell can be several times too narrow.", "r²SCAN+rVV10 can choose the wrong magnetic order, or give one to a crystal that really has none.", "r²SCAN puts the magnetic metals Cr, Fe and Co too low in energy beside many of their compounds, so this crystal's energy above the hull may be too high."], "values": {"mean_charges_e": {"La": 1.52, "Co": -2.24, "I": -0.69}, "charges_of_unlike_sites_e": {"La1": 1.58, "La2": 1.41, "La3": 1.56, "I1": -0.69, "I2": -0.68, "I3": -0.69, "I4": -0.66, "I5": -0.72}, "mean_basin_volumes_Å3": {"La": 25.0, "Co": 32.1, "I": 50.8}}, "structure": {"cell": {"a": 8.004, "b": 9.81, "c": 10.037, "alpha": 108.48, "beta": 106.33, "gamma": 97.1}, "sites": [["La", "2i", 0.0238, 0.9055, 0.7014], ["La", "2i", 0.1107, 0.7672, 0.0366], ["La", "2i", 0.3649, 0.1797, 0.1363], ["Co", "1a", 0, 0, 0], ["I", "2i", 0.0882, 0.812, 0.3684], ["I", "2i", 0.1996, 0.6315, 0.727], ["I", "2i", 0.2715, 0.4717, 0.0863], ["I", "2i", 0.3781, 0.2782, 0.4721], ["I", "2i", 0.449, 0.0929, 0.8139]], "relaxed_in": "r²SCAN+rVV10", "starting_structure": "a guess, made by putting other elements into another crystal's structure, and relaxing or resizing it with learned potentials"}, "ground_state": {"method": "r²SCAN+rVV10", "program": "our DFT code", "energy_above_hull_meV_per_atom": 15, "magnetic_order": "antiferromagnetic"}, "run_times": {"this_property": ["Our DFT code, r²SCAN+rVV10 single point with Bader charges (34 atoms, 48 k-points, spin-polarised): 10 min on 16 vCPUs (Intel Xeon)."]}}